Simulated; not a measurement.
{"formula": "K3AsS4", "space_group": "Pnma", "property": "Pockels effect", "method": {"name": "the symmetry of the structure as r²SCAN+rVV10 relaxed it, within 0.03 Å", "program": "dft", "known_error": "It is exact for that structure, but the relaxation can lose a weak distortion, and can't find one that the starting structure's symmetry forbids."}, "notes": ["The remaining notes are on the crystal's structure and ground state.", "The gap in r²SCAN+rVV10 is typically 20 to 30% too narrow, by our tests."], "values": {"largest_r_pm_per_V": 0.0, "largest_n3r_pm_per_V": 0.0, "largest_n3r_over_the_permittivity_along_the_field_pm_per_V": 0.0}, "structure": {"cell": {"a": 9.045, "b": 10.523, "c": 9.244}, "sites": [["K", "4c", 0.1406, 0.25, 0.0842], ["K", "8d", 0.0554, 0.5435, 0.299], ["As", "4c", 0.2198, 0.25, 0.5209], ["S", "4c", 0.0043, 0.25, 0.4142], ["S", "4c", 0.1896, 0.25, 0.7536], ["S", "8d", 0.161, 0.5793, 0.9617]], "relaxed_in": "r²SCAN+rVV10", "starting_structure": "a calculated one from the Materials Project"}, "ground_state": {"method": "r²SCAN+rVV10", "program": "dft", "energy_above_hull_meV_per_atom": 0, "magnetic_order": "none"}, "notes_on_the_results": {"notes": ["It is zero, since the crystal has an inversion centre.", "The remaining notes are on the crystal's structure and ground state.", "The crystal's relaxation began in space group Pna2_1 with 32 atoms in the primitive cell, and ended within 0.03 Å of the higher symmetry of space group Pnma.", "An estimate puts this formula's other structure higher. It rests on a stored DFT result in the DFT code's r²SCAN, shifted by a fit to the scale of the DFT code's r²SCAN+rVV10. Only the shift depends on a structure that a learned potential relaxed."]}}